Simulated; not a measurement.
{"formula": "Na3Ca2PaTe6", "space_group": "C2/m", "property": "electric field gradients and quadrupole couplings", "method": {"name": "r²SCAN+rVV10", "program": "dft", "known_error": "In our tests on 74 crystals, 83 quadrupole couplings of various elements lay typically 10% from the measured ones, and within 25% four times in five, though small ones can be far off."}, "notes": ["The gradients are for atoms at rest. Vzz is the tensor's principal value of largest size. A coupling is the size of eQVzz/h, for the isotope's tabulated quadrupole moment Q (Stone, IAEA, INDC(NDS)-0833, 2021). A site's number counts its element's sites in the structure's order. The gradients are calculated with harder PAW data than usual, which can change the gradients at elements other than Pa by about a tenth.", "Spin–orbit coupling is left out, which can move the gradients at and beside Pa and Te. In our tests it moved some heavy elements' by next to nothing, and Bi's in Bi₂Se₃ by over half.", "The remaining notes are on the crystal's structure and ground state.", "Few compounds of Pa have been made, so a missing competing phase is likelier than usual.", "The gap in r²SCAN+rVV10 is typically 20 to 30% too narrow, by our tests.", "With spin–orbit coupling a gap in r²SCAN+rVV10 is usually too narrow, so it needn't be nearer the real one than the gap without."], "caution": "Some of these results are doubtful; see the notes after them.", "values": {"sites": {"Na1": {"Vzz_1e21_V_per_m2": 0.43, "asymmetry": 0.34, "isotope": "23Na", "quadrupole_coupling_size_MHz": 1.09, "highest_NQR_line_MHz": 0.554}, "Na2": {"Vzz_1e21_V_per_m2": -0.22, "asymmetry": 0.01, "isotope": "23Na", "quadrupole_coupling_size_MHz": 0.557, "highest_NQR_line_MHz": 0.278}, "Ca": {"Vzz_1e21_V_per_m2": 0.2, "asymmetry": 0.14, "isotope": "43Ca", "quadrupole_coupling_size_MHz": 0.2, "highest_NQR_line_MHz": 0.043}, "Pa": {"Vzz_1e21_V_per_m2": -1.77, "asymmetry": 0.46, "Vzz_axis": "towards a neighbouring Te"}, "Te1": {"Vzz_1e21_V_per_m2": -1.48, "asymmetry": 0.25}, "Te2": {"Vzz_1e21_V_per_m2": 1.45, "asymmetry": 0.94}}}, "structure": {"cell": {"a": 7.726, "b": 13.381, "c": 7.81, "beta": 109.28}, "sites": [["Na", "2a", 0, 0, 0], ["Na", "4g", 0, 0.3297, 0], ["Ca", "4h", 0, 0.1664, 0.5], ["Pa", "2d", 0, 0.5, 0.5], ["Te", "4i", 0.2608, 0, 0.7361], ["Te", "8j", 0.2385, 0.3404, 0.7375]], "relaxed_in": "r²SCAN+rVV10", "starting_structure": "a calculated one from the Alexandria database"}, "ground_state": {"method": "r²SCAN+rVV10", "program": "dft", "energy_above_hull_meV_per_atom": 0, "magnetic_order": "none"}, "notes_on_the_results": {"notes": ["Where the asymmetry is near 1, Vzz's sign and axis say little."]}, "run_times": {"this_property": ["r²SCAN+rVV10 single point with electric field gradients (12 atoms, 96 k-points, 800 eV cutoff): 92 s on 16 vCPUs (Intel Xeon)."]}}